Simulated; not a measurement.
{"formula": "Ca3Ir2As3", "space_group": "Cmcm", "property": "Bader charges", "method": {"name": "r²SCAN, with Bader's analysis of the density", "program": "our DFT code", "known_error": "In our tests on over 100 crystals, our DFT code's and VASP's mean charges of an element differed by 0.01 e in the median, and by about 0.3 e at most, in perchlorates, where our DFT code's match a calculation with all the electrons."}, "notes": ["Sites are numbered by element in the order of the structure's list, and are given only where an element's atoms differ by 0.05 e or more.", "A Bader charge is not an oxidation state: in a salt it's usually smaller, and in an alloy it also counts how the atoms share the space.", "Our own script averages the atoms' charges, and gives any maximum of the density on a bond between two like atoms of a non-metal or metalloid to those atoms.", "Electrons between the atoms, as in an electride, count as an atom's unless the density has a maximum there.", "The values leave out spin–orbit coupling."], "structure": {"cell": {"a": 4.31, "b": 10.766, "c": 14.321}, "sites": [["Ca", "4c", 0, 0.1368, 0.25], ["Ca", "8f", 0, 0.4172, 0.1096], ["Ir", "8f", 0, 0.2968, 0.6008], ["As", "4c", 0, 0.8324, 0.25], ["As", "8f", 0, 0.1395, 0.0362]], "relaxed_in": "r²SCAN", "starting_structure": "a calculated one from the Alexandria database"}, "values": {"mean_charges_e": {"Ca": 1.39, "Ir": -1.08, "As": -0.67}, "charges_of_unlike_sites_e": {"As1": -1.18, "As2": -0.41}, "mean_basin_volumes_Å3": {"Ca": 13.7, "Ir": 25.6, "As": 24.6}}, "ground_state": {"method": "r²SCAN", "program": "our DFT code", "energy_above_hull_meV_per_atom": 66, "magnetic_order": "none"}, "run_times": {"this_property": ["Our DFT code, r²SCAN single point with Bader charges (16 atoms, 288 k-points): 13 s on 16 vCPUs (AMD EPYC)."]}}